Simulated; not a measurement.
{"formula": "TiMoZn6", "space_group": "P4/mmm", "property": "relaxed structure and formation energy", "method": {"name": "r²SCAN", "program": "dft", "known_error": "On alloys and other crystals with few anions or none in our tests, it missed measured formation enthalpies by 0.05 eV per atom and volumes by 1.5% on average. Its competing phases and elements may have used any of our builds. Put on one zero, their energies agreed within 0.13 meV per atom in nine of ten, but about one magnetic run in fifty ended in another state."}, "notes": ["A learned potential took the relaxation's first steps, and DFT finished it. No distortion of lower symmetry was looked for, except any that an order of spins or orbitals brings, so the crystal may be unstable against one.", "The hull is built from a list of measured and predicted phases of these elements, in the same method. Most of those were relaxed by a learned potential and then loosely by DFT, which in a few left the potential's cell as it was.", "In our tests the cohesive energies of 22 transition metals missed by 0.4 eV per atom on average, and a compound carries its elements' errors in proportion.", "The states at the Fermi level are averaged over about 0.1 eV.", "A label such as Zn1 counts that element's sites, in the structure's order.", "The formation energy is relative to ω-Ti (lower in r²SCAN than its usual form), bcc Mo and hcp Zn.", "Our list of phases has no other structure of this formula, so none was compared."], "caution": "Some of these results are doubtful; see the notes after them.", "values": {"formation_energy_eV_per_atom": -0.166, "energy_above_hull_meV_per_atom": 0, "cohesive_energy_eV_per_atom": 2.56, "band_gap_eV": 0.0, "states_at_fermi_level_per_eV_per_atom": 0.36, "unenhanced_sommerfeld_coefficient_mJ_per_K2_per_mol_of_atoms": 0.85, "density_g_per_cm3": 7.82, "volume_Å3_per_atom": 14.22, "magnetic_order": "none", "kind_of_order_is_decided_in_this_method": false, "list_of_orders": [{"order": "spins opposed in all of the Ti–Ti pairs at 7.77 Å (0.2 μB on Ti)", "energy_meV_per_magnetic_atom": -7.0}, {"order": "parallel spins (0.2 μB on Ti)", "energy_meV_per_magnetic_atom": -3.1}, {"order": "no moments", "energy_meV_per_magnetic_atom": 0}], "dimensions_of_bonding": 3, "is_polar": false, "nearest_neighbours_Å": {"Mo–Zn": 2.71, "Ti–Zn": 2.71, "Zn–Zn": 2.71}, "neighbours": {"Ti": "12 Zn (4 at 2.71 and 8 at 2.74 Å) [cuboctahedron]", "Mo": "12 Zn (4 at 2.71 and 8 at 2.72 Å) [cuboctahedron]", "Zn1": "4 Ti at 2.71 Å and 8 Zn at 2.74 Å [cuboctahedron]", "Zn2": "4 Mo at 2.71 Å and 8 Zn at 2.72 Å [cuboctahedron]", "Zn3": "8 Zn (4 at 2.71, 2 at 2.72 and 2 at 2.74 Å), 2 Mo at 2.72 Å and 2 Ti at 2.74 Å [cuboctahedron]"}, "shortest_distances_of_other_pairs_Å": {"Ti–Ti": 3.83, "Mo–Mo": 3.83, "Ti–Mo": 3.88}, "lowest_mixture_of_other_formulas": [{"formula": "MoZn3", "space_group": "Pm-3m", "share_of_atoms": 0.5, "formation_energy_eV_per_atom": -0.078, "structure_is_from": "OQMD"}, {"formula": "TiZn2", "space_group": "P6_3/mmc", "share_of_atoms": 0.31, "formation_energy_eV_per_atom": -0.29, "structure_is_from": "the Materials Project"}, {"formula": "Ti5Zn39", "space_group": "C2/m", "share_of_atoms": 0.19, "formation_energy_eV_per_atom": -0.119, "structure_is_by_analogy": true}], "energy_above_that_mixture_meV_per_atom": -15}, "structure": {"cell": {"a": 3.827, "c": 7.768}, "sites": [["Ti", "1a", 0, 0, 0], ["Mo", "1b", 0, 0, 0.5], ["Zn", "1c", 0.5, 0.5, 0], ["Zn", "1d", 0.5, 0.5, 0.5], ["Zn", "4i", 0, 0.5, 0.2516]], "relaxed_in": "r²SCAN", "before_relaxation": {"source": "a guess, made by putting other elements into another crystal's structure, and relaxing or resizing it with learned potentials", "space_group": "P4/mmm", "cell": {"a": 3.824, "c": 7.737}, "sites": [["Ti", "1a", 0, 0, 0], ["Mo", "1b", 0, 0, 0.5], ["Zn", "1c", 0.5, 0.5, 0], ["Zn", "1d", 0.5, 0.5, 0.5], ["Zn", "4i", 0, 0.5, 0.2514]]}}, "notes_on_the_results": {"notes": ["The relaxed crystal is itself among the listed phases, one built by analogy with a form of TiVZn₆.", "The magnetic order is undecided, since the lowest states are too close to rank with confidence. One of them has a net moment of 0.3 μB per formula unit, and the values are for another.", "No state is clearly lower than this one, of those found from eight collinear starts. The list's distances and energies, per Ti, are from rougher runs with fewer k-points, on the structure relaxed from parallel spins. With the two compared states relaxed and with the full k-points, the lowest of them lies 0.1 meV per Ti below this state, which is too little to count."]}, "run_times": {"relaxation_and_ground_state": ["The learned potential PET-MAD, first guess at the structure, which DFT may not use (8 atoms): 14 s on 4 vCPUs (AMD EPYC).", "r²SCAN single point, 13 runs: from 7 s (8 atoms, 294 k-points, light settings) to 40 s (16 atoms, 150 k-points, spin-polarised, light settings) on 4 vCPUs (AMD EPYC), summing to 3.2 min.", "r²SCAN single point, 3 runs (16 atoms, spin-polarised): from 10 s (192 k-points, light settings) to 23 s (392 k-points) on 16 vCPUs (AMD EPYC), summing to 54 s.", "r²SCAN relaxation (8 atoms, 384 k-points, 5 steps): 14 s on 4 vCPUs (AMD EPYC).", "r²SCAN single point with band energies (8 atoms, 384 k-points, bands at 175 k-points): 16 s on 4 vCPUs (AMD EPYC).", "Together these used 30 vCPU-minutes."]}}